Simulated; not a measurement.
{"formula": "CsSCN", "space_group": "Pnma", "property": "Seebeck coefficient against doping and temperature", "of": {"carriers": "electrons"}, "method": {"name": "Boltzmann equation at a constant relaxation time, on r²SCAN's bands with spin–orbit coupling and without rVV10", "program": "The DFT code and BoltzTraP2 26.3.1", "known_error": "In our only tests with gaps over 1 eV in r²SCAN, on three oxides and TiCoSb, whose gaps reach 2.2 eV, it fell short of all 14 measured coefficients, typically by a third. Our checks add no k-points between the lines that a note describes, so a value can occasionally be off by several times what they show, above all where many bands cross near an edge, as in a supercell."}, "notes": ["Each mass is that of one parabolic band with as many electrons and the same conductivity or Seebeck coefficient.", "The values without an axis are for grains of all orientations side by side.", "While one sign of carrier conducts, the coefficient depends on how the relaxation time changes with energy, and not on its length. The second set of values has scattering in proportion to the density of states, which in doped crystals missed measurements by more, nearly always falling short, and sometimes had the wrong sign.", "The highest power factor is sought among the dopings of 10¹⁷ to 10²¹ per cm³ that give the coefficient the carriers' own sign, and leave the Fermi level within 0.5 eV of the gap.", "Doping only moves the Fermi level in the static crystal's bands, which is crude at 10²¹ per cm³. Phonon drag and polarons are left out, and whether the crystal can be so doped or so heated isn't calculated.", "The remaining notes are on the crystal's structure and ground state.", "The gap in r²SCAN+rVV10 is typically 20 to 30% too narrow, by our tests."], "structure": {"cell": {"a": 7.885, "b": 6.186, "c": 8.346}, "sites": [["Cs", "4c", 0.1768, 0.25, 0.1094], ["C", "4c", 0.1697, 0.25, 0.5605], ["N", "4c", 0.2845, 0.25, 0.4698], ["S", "4c", 0.0153, 0.25, 0.6906]], "relaxed_in": "r²SCAN+rVV10", "starting_structure": "a calculated one from the Materials Project"}, "values": {"net_doping_per_cm3": [1e+18, 1e+19, 1e+20, 1e+21], "seebeck_coefficient_microvolt_per_K": {"300 K": [-624, -426, -232, -67], "600 K": [-703, -505, -308, -126], "900 K": [-750, -552, -354, -165]}, "seebeck_coefficient_with_scattering_by_density_of_states_microvolt_per_K": {"300 K": [-579, -382, -193, -28], "600 K": [-657, -459, -262, -77], "900 K": [-702, -503, -306, -115]}, "seebeck_coefficient_by_axis_microvolt_per_K": {"a": {"300 K": [-628, -430, -236, -67], "600 K": [-703, -505, -308, -122], "900 K": [-747, -549, -351, -160]}, "b": {"300 K": [-593, -396, -204, -103], "600 K": [-729, -532, -339, -188], "900 K": [-801, -603, -406, -222]}, "c": {"300 K": [-626, -428, -233, -60], "600 K": [-698, -499, -302, -116], "900 K": [-742, -544, -346, -157]}}, "conductivity_over_relaxation_time_1e18_per_ohm_m_s": {"300 K": [0.027, 0.27, 2.6, 22], "600 K": [0.022, 0.22, 2.2, 18], "900 K": [0.018, 0.18, 1.8, 16]}, "conductivity_over_relaxation_time_by_axis_1e18_per_ohm_m_s": {"a": {"300 K": [0.04, 0.4, 3.9, 33], "600 K": [0.033, 0.33, 3.3, 28], "900 K": [0.027, 0.27, 2.7, 23]}, "b": {"300 K": [0.0063, 0.063, 0.57, 3.9], "600 K": [0.0049, 0.049, 0.48, 4.6], "900 K": [0.0049, 0.049, 0.49, 4.9]}, "c": {"300 K": [0.035, 0.35, 3.4, 28], "600 K": [0.028, 0.28, 2.8, 23], "900 K": [0.022, 0.22, 2.2, 19]}}, "fermi_level_above_the_conduction_band_bottom_eV": {"300 K": [-0.12, -0.06, 0.0, 0.12], "600 K": [-0.31, -0.19, -0.06, 0.09], "900 K": [-0.51, -0.33, -0.15, 0.06]}, "conductivity_mass_in_electron_masses": {"300 K": [1.0, 1.0, 1.1, 1.3], "600 K": [1.3, 1.3, 1.3, 1.5], "900 K": [1.6, 1.6, 1.6, 1.8]}, "seebeck_mass_in_electron_masses": {"300 K": [2.8, 2.8, 2.7, 2.3], "600 K": [2.5, 2.5, 2.5, 2.4], "900 K": [2.4, 2.4, 2.4, 2.3]}, "highest_power_factor_over_relaxation_time_1e10_W_per_m_K2_s": {"300 K": 16, "600 K": 31, "900 K": 42}, "doping_at_that_power_factor_per_cm3": {"300 K": 3e+20, "600 K": 5e+20, "900 K": 9e+20}, "seebeck_coefficient_at_that_power_factor_microvolt_per_K": {"300 K": -160, "600 K": -170, "900 K": -177}, "gap_of_these_bands_eV": 4.68}, "ground_state": {"method": "r²SCAN+rVV10", "program": "dft", "energy_above_hull_meV_per_atom": 9, "magnetic_order": "none"}, "notes_on_the_results": {"notes": ["The bands have a gap of 4.68 eV, against a gap of 4.69 eV without spin–orbit coupling.", "Within 0.3 eV of their bottom, the conduction bands have minima at a point near k = (0, 0.22, 0.5) (2 valleys, shared by 2 bands), at Γ (one valley, 0.14 eV higher) and at a point near k = (0.06, 0, 0.38) (2 valleys, 0.20 eV higher). Here k is in the reciprocal axes of the conventional cell. Valleys with a barrier of under 15 meV between them count as one. Where two bands cross, the interpolation can make the crossing look like a valley.", "The sums count the calculated bands' states within 1.2 eV of the band edges, with BoltzTraP2's limit on the Fermi function's argument (fd._FD_XMAX) set to 60. For the second set, our script finds the mean squared velocity at each energy in bins of 0.005 meV, on up to eight randomly shifted k-meshes.", "BoltzTraP2 interpolated the bands from 312 k-points that symmetry leaves distinct, and misses further points near the edges by about 1 meV. The crystal's lattice planes lie up to 8.3 Å apart, so each k-point near a band edge was put on a line of 16 across the zone, at right angles to those planes. As a check, the sums were repeated with lines of half as many, and with a Fourier series that is smoother from one line to the next, each time with other random shifts. That changes the given tables of Seebeck coefficients and conductivities by 1% or less, with a coefficient's size taken as at least 86 μV/K and at most 500."]}, "run_times": {"this_property": ["r²SCAN single point, 2 runs (16 atoms): 10 s (24 k-points) and 18 s (96 k-points) on 4 vCPUs (AMD EPYC).", "r²SCAN single point with band energies (16 atoms, 24 k-points, bands at 36 k-points): 7 s on 16 vCPUs (AMD EPYC).", "r²SCAN single point with band energies, 2 runs (16 atoms, 24 k-points): 9 s (bands at 7 k-points) and 11 s (bands at 12 k-points) on 4 vCPUs (AMD EPYC).", "r²SCAN+SOC single point with band energies, 3 runs (16 atoms, 24 k-points): from 10 s (bands at 9 k-points) to 35 s (bands at 118 k-points) on 16 vCPUs (AMD EPYC), summing to 59 s.", "r²SCAN+SOC single point with band energies (16 atoms, 24 k-points, bands at 193 k-points): 2.9 min on 16 vCPUs (Intel Xeon).", "BoltzTraP2, band interpolation and Boltzmann transport, 3 runs (16 atoms, 17 bands): from 13 s (312 irreducible k-points) to 16 s (188 irreducible k-points) on 4 vCPUs (AMD EPYC), summing to 43 s.", "BoltzTraP2, band interpolation and search for valleys (16 atoms, 17 bands, 125 irreducible k-points): 3 s on 4 vCPUs (AMD EPYC).", "Together these used 70 vCPU-minutes."]}}